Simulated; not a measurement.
{"formula": "LiIrF6", "space_group": "R-3", "property": "dielectric response", "method": {"name": "r²SCAN finite displacements for the vibrations and the Born charges, by forces and Berry phases, and HSE06 perturbation theory for the electronic permittivity, at 0 K, in its magnetic order and averaged over that order's domains", "program": "dft", "known_error": "In our tests of this method on magnetic insulators in which HSE06 gave a value, most of them with a U, the electronic permittivity was typically 5% from the measured one (12 crystals, whose mean errors reached 10%), and the static one typically 7% (15, many measured at room temperature, whose mean errors reached 21%), but no tested crystal had a moment on a 4d or 5d metal."}, "notes": ["Perturbation theory here doesn't take r²SCAN with spin, so the electronic permittivity is HSE06's, on the same structure.", "The indices and the reflectance, at normal incidence, hold well below the gap and above the vibrations, and the polarisability is by Clausius and Mossotti's relation. A single permittivity is a mean over directions, and the single index and the reflectance follow from the mean electronic permittivity. The principal indices are listed lowest first, and the birefringence is their spread.", "Tensors have x along a and y in the plane of a and b, and a Born tensor is that of the atom at its site's listed position, with a row for each direction of the field.", "The listed frequencies are harmonic, at Γ and transverse, with each degenerate set given once. Stability away from Γ wasn't calculated.", "The values leave out spin–orbit coupling.", "The remaining notes are on the crystal's structure and ground state.", "The magnetic orders were compared without spin–orbit coupling, which is strong on Ir, and can change which is lowest.", "r²SCAN can choose the wrong magnetic order, or give one to a crystal that really has none."], "caution": "Some of these results are doubtful; see the notes after them.", "values": {"static_permittivity": 5.39, "electronic_permittivity": 2.5, "ionic_permittivity": 2.89, "refractive_index": 1.58, "principal_refractive_indices": [1.581, 1.581, 1.583], "birefringence": 0.002, "reflectance_below_the_gap": 0.051, "electronic_polarisability_Å3_per_formula_unit": 7.82, "static_permittivity_tensor": [[5.23, 0, 0], [0, 5.23, 0], [0, 0, 5.71]], "electronic_permittivity_tensor": [[2.5, 0, 0], [0, 2.5, 0], [0, 0, 2.51]], "born_charges_e": [{"site": "Li", "mean": 1.4, "tensor": [[1.33, -0.32, 0], [0.32, 1.33, 0], [0, 0, 1.53]]}, {"site": "Ir", "mean": 4.14, "tensor": [[4.21, 0.11, 0], [-0.11, 4.21, 0], [0, 0, 3.99]]}, {"site": "F", "mean": -0.92, "tensor": [[-0.84, -0.42, 0.44], [-0.49, -1.01, 0.52], [0.45, 0.47, -0.92]]}], "infrared_active_frequencies_cm-1": [212, 250, 262, 268, 316, 319, 617, 628], "permittivity_that_each_adds": [0.2, 0.17, 0.24, 0.43, 0.51, 0.84, 0.35, 0.15], "other_optical_frequencies_cm-1": [108, 150, 231, 257, 494, 671], "highest_polar_longitudinal_frequency_cm-1": 698}, "structure": {"cell": {"a": 4.995, "c": 13.638}, "sites": [["Li", "3a", 0, 0, 0], ["Ir", "3b", 0, 0, 0.5], ["F", "18f", 0.0133, 0.3753, 0.2477]], "relaxed_in": "r²SCAN", "starting_structure": "a measured one from the Crystallography Open Database"}, "ground_state": {"method": "r²SCAN", "program": "dft", "energy_above_hull_meV_per_atom": 0, "magnetic_order": "antiferromagnetic"}, "notes_on_the_results": {"notes": ["Of the 2.89 that the ions add to the mean permittivity, 0.84 comes from the vibration at 319 cm⁻¹ (kinetic energy 61% Li and 34% F), 0.51 from that at 316 cm⁻¹ (74% Li and 23% F) and 0.43 from that at 268 cm⁻¹ (51% F, 33% Li and 15% Ir). The lowest vibration that adds 0.1 or more is at 212 cm⁻¹ (95% F), and adds 0.20. The polar vibrations' mean frequency, weighted by what each adds and taken over inverse squares, is 304 cm⁻¹.", "The lowest optical vibration's kinetic energy is 100% F, and the highest one's 100% F.", "Where the gap without exact exchange is narrow or closed, as it is here, HSE06's electronic permittivity can be far off.", "Whether it has a gap depends on its magnetic state, since it is a metal in at least one other that was tried.", "The structure's symmetry forbids piezoelectricity.", "For comparison, the crystal was relaxed again and calculated wholly in PBEsol, with a U of 2.5 eV on Ir. Its volume there is 6.2% larger. Its gap on the k-mesh is then 0.65 eV. That gives a mean electronic permittivity of 2.89 and a static one of 6.26, with the lowest vibration at 83 cm⁻¹. That relaxation, and any run in PBEsol with phonons or Berry phases, count in this record's times, but not in its values.", "The remaining notes are on the crystal's structure and ground state.", "In its magnetic order, a distortion strains the crystal by up to 1.0% and shifts atoms by up to 0.03 Å, which is averaged out in the structure that is given.", "Without a U, the gap in r²SCAN of a compound with moments on an open d shell can be several times too narrow.", "By the formula's charges, its Ir has four 5d electrons, and in an octahedron spin–orbit coupling usually leaves such an ion with no moment (J = 0). So the real crystal may well have no moments on Ir, and no order of them. In our tests K₂OsBr₆ and Ba₂YIrO₆ kept their moments even with the coupling, though both are really non-magnetic (Warzanowski et al., doi:10.1103/PhysRevB.108.125120, 2023; and Hammerath et al., arXiv:1707.06027, 2017)."]}, "run_times": {"this_property": ["r²SCAN finite-difference Γ-point phonons with their ground state (32 atoms, 112 k-points, spin-polarised): 52 min on 16 vCPUs (AMD EPYC).", "r²SCAN single point with Berry-phase polarisation, 49 runs (32 atoms, 175 k-points, spin-polarised): 49 s to 2.8 min each on 16 vCPUs (AMD EPYC), summing to 2.0 h.", "HSE06 single point (32 atoms, 24 k-points, spin-polarised): 61 s on 16 vCPUs (AMD EPYC).", "HSE06 DFPT permittivity and Born charges with their ground state (32 atoms, 24 k-points, spin-polarised): 99 min on 32 vCPUs (AMD EPYC).", "PBEsol+U single point, 4 runs (32 atoms, spin-polarised): from 7 s (24 k-points) to 30 s (108 k-points) on 16 vCPUs (AMD EPYC), summing to 80 s.", "PBEsol+U search for the lowest filling of the orbitals (32 atoms, 8 k-points, spin-polarised, light settings): 2.4 min on 4 vCPUs (AMD EPYC).", "PBEsol+U relaxation (32 atoms, 60 k-points, spin-polarised, 11 steps): 48 s on 16 vCPUs (AMD EPYC).", "PBEsol+U single point with band energies, 2 runs (32 atoms, 108 k-points, spin-polarised): 36 s (bands at 66 k-points) and 62 s (bands at 186 k-points) on 16 vCPUs (AMD EPYC).", "PBEsol+U DFPT Γ-point phonons, permittivity and Born charges with their ground state (32 atoms, 108 k-points, 160-point k-mesh for the field's response in a reduced basis, spin-polarised): 3.5 h on 32 vCPUs (AMD EPYC).", "Together these used 212 vCPU-hours."]}}